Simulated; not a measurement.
{"formula": "MnCuAs", "space_group": "Pnma", "property": "band gap", "method": {"name": "HSE06, without phonons or spin–orbit coupling", "program": "dft", "known_error": "In our tests on 44 magnetic insulators of 3d metals, HSE06 missed the measured gap, mostly an edge of absorption, by 0.7 eV on average, and was usually too wide."}, "notes": ["HSE06's band edges were sought on its k-mesh, at points where the ground state's bands lie at or near their edges, and where its own levels pointed to a narrower gap. So a place that symmetry doesn't fix is usually taken from those bands, and is only rough.", "HSE06 can hold up moments and open a false gap in a compound that is really a metal, as many with one d electron or a mixed valence are.", "Coordinates of k are in the reciprocal axes of the conventional cell.", "The remaining notes are on the crystal's structure and ground state.", "r²SCAN can choose the wrong magnetic order, or give one to a crystal that really has none."], "caution": "The crystal's structure or ground state is in some doubt; see the notes after the results.", "structure": {"cell": {"a": 6.554, "b": 3.845, "c": 7.22}, "sites": [["Mn", "4c", 0.0388, 0.25, 0.1768], ["Cu", "4c", 0.1182, 0.25, 0.5567], ["As", "4c", 0.2425, 0.25, 0.875]], "relaxed_in": "r²SCAN", "starting_structure": "a calculated one from the Materials Project"}, "values": {"band_gap_eV": 0.37, "gap_type": "indirect", "valence_top_at": "near k = (0, 0.1, 0)", "conduction_bottom_at": "near k = (0, 0.33, 0)", "least_direct_gap_eV": 0.64, "least_direct_gap_at": "near k = (0.36, 0, 0)"}, "ground_state": {"method": "r²SCAN", "program": "dft", "energy_above_hull_meV_per_atom": 49, "band_gap_eV": 0.09, "magnetic_order": "antiferromagnetic"}, "notes_on_the_results": {"notes": ["The remaining notes are on the crystal's structure and ground state.", "Calculated moments can open a gap as narrow as this crystal's in one that is really a metal, as r²SCAN's do in TaSe₂, though a real gap may also be wider."]}, "run_times": {"this_property": ["HSE06 single point with band energies, 3 runs (12 atoms, 54 k-points, spin-polarised): from 75 s (bands at 8 k-points) to 2.3 min (bands at 10 k-points) on 16 vCPUs (AMD EPYC), summing to 5.0 min.", "HSE06 single point (12 atoms, 54 k-points, spin-polarised): 2.7 min on 16 vCPUs (AMD EPYC).", "Together these used 2.1 vCPU-hours."]}}